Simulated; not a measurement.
{"formula": "BaB2O4", "space_group": "R3c", "property": "piezoelectric response", "method": {"name": "r²SCAN, from the Berry phases and stresses of strained cells, the Born charges and the vibrations at Γ, at 0 K", "program": "dft", "known_error": "In our tests of r²SCAN on three crystals like wurtzite, d₃₃ was 2 to 20% from the measured one, and a soft crystal's coefficients, or those whose electrons' and atoms' parts largely cancel, can be much further off."}, "notes": ["The coefficients are the independent ones of one domain, in Voigt's notation, with x along a and y in the plane of a and b. e is for a held strain, and d for a free crystal.", "The remaining notes are on the crystal's structure and ground state.", "A real form can lie above another if it is made at high pressure or temperature. DFT can also misrank two forms, as r²SCAN puts rutile above anatase, and hcp Co above bcc.", "The gap in r²SCAN is typically 20 to 30% too narrow, by our tests."], "caution": "Some of these results are doubtful; see the notes after them.", "values": {"largest_longitudinal_e_C_per_m2": 0.12, "largest_longitudinal_d_pC_per_N": null, "largest_shear_d_pC_per_N": null, "size_of_hydrostatic_d_pC_per_N": 1.1, "largest_longitudinal_g_mV_m_per_N": null, "largest_thickness_coupling_k2_percent": 0.4, "largest_shear_thickness_coupling_k2_percent": null, "largest_clamped_film_e31f_C_per_m2": null, "largest_harvesting_figure_GPa": null, "e_C_per_m2": {"e15": 0.05, "e22": -0.05, "e31": 0.12, "e33": -0.12}, "d_pC_per_N": null, "elastic_constants_GPa": {"C11": 133, "C12": 69.1, "C13": 27.9, "C33": 56.1, "C44": 2.0, "C14": -4.1}}, "measured": ["Measured: C11 123.8 GPa (β, single crystal, 298 K).", "Measured: C11 124 GPa (β, single crystal, at 273 or 293 K).", "Measured: C12 60.3 GPa (β, single crystal, 298 K).", "Measured: C13 49.4 GPa (β, single crystal, 298 K).", "Measured: C33 53.3 GPa (β, single crystal, 298 K).", "Measured: C44 7.8 GPa (β, single crystal, 298 K)."], "structure": {"cell": {"a": 12.57, "c": 12.701}, "sites": [["Ba", "18b", 0.0032, 0.3601, 0], ["B", "18b", 0.1232, 0.0221, 0.1382], ["B", "18b", 0.1296, 0.0426, 0.8761], ["O", "18b", 0.0218, 0.1186, 0.6357], ["O", "18b", 0.0413, 0.1241, 0.3782], ["O", "18b", 0.1417, 0.4288, 0.8116], ["O", "18b", 0.1696, 0.4177, 0.5374]], "relaxed_in": "r²SCAN", "starting_structure": "a measured one from the Crystallography Open Database"}, "ground_state": {"method": "r²SCAN", "program": "dft", "energy_above_hull_meV_per_atom": 8, "magnetic_order": "none"}, "notes_on_the_results": {"notes": ["Strain coefficients, for a free crystal, as calculated but too unsure to count: d₁₅ = 37.5, d₂₂ = −3.2, d₃₁ = 1.0 and d₃₃ = −3.2 pC/N.", "The longitudinal e is largest in size along c, at −0.12 C/m². Of that, 0.00 comes from the electrons with the atoms held, and −0.12 from the atoms' shifts, to which the vibration at 71 cm⁻¹ (67% Ba and 27% O, by kinetic energy) gives −0.26.", "A plate's most nearly longitudinal thickness vibration has a coupling k² of up to 0.4%, with the plate's normal along c. Along it, the static permittivity with the cell held is 8.3, and the stiffness against stretching is 56 GPa. A shear thickness vibration's k² is too unsure to count as a result, since a small error in the forces would change it by more than a quarter.", "A clamped film's transverse coefficient e₃₁,f is too unsure to count as a result, since a small error in the forces would change it by more than a quarter.", "The strain coefficients d are too unsure to count one by one, since together they would change by more than a quarter with C₁₁, C₂₂, … C₆₆ each 1 GPa stiffer and the vibrations stiffer by their likely error. Most of that change comes from the elastic constants. So stiffened, the largest longitudinal d would be 4.8 pC/N, a plate's largest voltage coefficient g would be 73.2 mV m/N and the largest shear coefficient would be 11.0 pC/N. The hydrostatic coefficient, which is the polarisation that an equal pressure on all sides gives, is less sensitive, and is 1.1 pC/N in size. For a field along the polar axis, in whichever sense gives the larger result, the least of the three principal strain coefficients is −1.0 pC/N.", "Those oversensitive figures came out as follows: the shear k² 3.1%, e₃₁,f 0.24 C/m², e₃₁,f²/ε 0.9 GPa, the largest longitudinal d 16.2 pC/N, a plate's largest g 237.5 mV m/N and the largest shear coefficient 38.1 pC/N.", "The remaining notes are on the crystal's structure and ground state.", "The crystal lies 8 meV per atom above another structure of this formula, one from our own calculations in space group P2_1/c."]}, "run_times": {"this_property": ["r²SCAN DFPT Γ-point phonons, permittivity and Born charges with their ground state (42 atoms, 3×3×3 k-mesh, further k-points of its own for the field's response): 3.2 min on 16 vCPUs (AMD EPYC).", "r²SCAN single point with Berry-phase polarisation (42 atoms, 3×3×3 k-mesh): 89 s on 4 vCPUs (AMD EPYC).", "r²SCAN single point with Berry-phase polarisation, 4 runs (42 atoms, 3×3×3 k-mesh): 61 to 86 s each on 16 vCPUs (AMD EPYC), summing to 4.9 min.", "Together these used 2.3 vCPU-hours."]}}